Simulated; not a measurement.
{"formula": "CaLaInGa", "space_group": "F-43m", "property": "orbital make-up of the electronic states", "method": {"name": "r²SCAN, with Löwdin's projections of the states", "program": "our DFT code", "known_error": "In our tests on 61 crystals, our DFT code and VASP agreed within 0.05 eV on a centre and 1 point on a share nine times in ten, but another choice of orbitals often changes a share by 10 to 60% of itself, and typically moves a centre by 0.1 eV, or by 0.3 for an early metal's d and 0.7 for a metal's p."}, "notes": ["Our DFT code projects the states on free atoms' orbitals, made orthogonal by Löwdin's method, and our own script averages over energy, so counts and shares are approximate.", "A shell's centre is the mean energy of the middle 80% of its filled states, over all its element's atoms, and its marks are the means around their 10% and 90% points. Its count includes its share of the bonds, so a formally empty shell has one too.", "Energies are from the Fermi level, and states are counted down to −12 eV, or −17 for La 5d, In 5s, In 5p, Ga 4s and Ga 4p. A shell may have gaps between its marks, so its centre is a mean and needn't be a level. Weight in a distant band can pull a mark far out, and the centre too.", "Densities of states are of both spins, and are converged to about 5%, except beside narrow peaks and in dips. Those at the Fermi level are averaged over about 0.1 eV, so beside a steep edge they take in its tail.", "The rest of the states lies in shells that aren't named, such as most elements' outer s, or in no orbital, as between the atoms. Most metals' empty p shells aren't projected on, so their neighbours' counts and shares take in part of that weight.", "The empty d shell of Ca is projected on for the shares, and not for the counts.", "The d shells of Ca and La are wide enough to take in part of the neighbours' states, so their weight in the filled states and at the Fermi level can be too high.", "The f shell of La is empty in the free atom, so its count is mixed in from other states, and its weight in the filled states and at the Fermi level depends much on the projection.", "These states are calculated without spin–orbit coupling, which would split In 5p."], "structure": {"cell": {"a": 7.636}, "sites": [["Ca", "4a", 0, 0, 0], ["La", "4b", 0.5, 0.5, 0.5], ["In", "4c", 0.25, 0.25, 0.25], ["Ga", "4d", 0.75, 0.75, 0.75]], "relaxed_in": "r²SCAN", "starting_structure": "a calculated one from the Alexandria database"}, "values": {"filled_shells": {"La 5d": {"electrons_per_atom": 2.3, "centre_eV": -2.18, "lower_mark_eV": -5.7, "upper_mark_eV": -0.4}, "La 4f": {"electrons_per_atom": 0.2, "centre_eV": -0.86, "lower_mark_eV": -3.1, "upper_mark_eV": -0.1}, "In 5s": {"electrons_per_atom": 1.3, "centre_eV": -5.47, "lower_mark_eV": -6.6, "upper_mark_eV": -3.6}, "In 5p": {"electrons_per_atom": 2.3, "centre_eV": -1.54, "lower_mark_eV": -4.0, "upper_mark_eV": -0.3}, "Ga 4s": {"electrons_per_atom": 1.4, "centre_eV": -5.91, "lower_mark_eV": -6.8, "upper_mark_eV": -3.5}, "Ga 4p": {"electrons_per_atom": 2.3, "centre_eV": -1.54, "lower_mark_eV": -3.8, "upper_mark_eV": -0.4}}, "states_at_the_fermi_level_per_eV_per_atom": 0.63, "mean_states_per_eV_per_atom_in_ranges_from_the_fermi_level": {"−1.5 to 0 eV": 0.61, "−0.3 to 0 eV": 0.68, "0 to 0.3 eV": 0.62, "0 to 1.5 eV": 0.91}, "shares_at_the_fermi_level_percent": {"La 5d": 26, "In 5p": 21, "Ga 4p": 20, "Ca 3d": 17, "La 4f": 7, "Ga 4s": 2, "In 5s": 2, "the rest": 4}, "states_at_the_fermi_level_per_eV_per_atom_of_its_element": {"Ca 3d": 0.43, "La 5d": 0.67, "La 4f": 0.17, "In 5s": 0.045, "In 5p": 0.54, "Ga 4s": 0.059, "Ga 4p": 0.52}}, "ground_state": {"method": "r²SCAN", "program": "our DFT code", "energy_above_hull_meV_per_atom": 99, "magnetic_order": "none"}, "notes_on_the_results": {"notes": ["Within 1.5 eV of the Fermi level the density of states, per eV and atom and averaged over about 0.1 eV, is highest (1.95) at +1.30 eV. Within 1.5 eV of the Fermi level it is lowest (0.40) at −0.45 eV."]}, "run_times": {"this_property": ["Our DFT code, r²SCAN single point with density of states, 2 runs (4 atoms, 8×8×8 k-mesh, 15×15×15 k-mesh for the density of states): 37 to 38 s each on 4 vCPUs (Intel Xeon).", "Of these, the runs added for the analysis of the shells (methods run: r²SCAN) used 2.5 vCPU-minutes.", "Of these, the runs added for the analysis of the Fermi level (methods run: r²SCAN) used 2.5 vCPU-minutes.", "A calculation may also rest on runs that weren't added for it."]}}